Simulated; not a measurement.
{"formula": "BaYMg2", "space_group": "P4/mmm", "property": "electric field gradients and quadrupole couplings", "method": {"name": "r²SCAN", "program": "dft", "known_error": "In our tests on 74 crystals, none a known magnet or with a U, 83 quadrupole couplings lay typically 10% from the measured ones, but small ones can be far off, and in four salts with nearly degenerate d orbitals Fe's Mössbauer splittings were mostly 1.6 to 3 times too large."}, "notes": ["The gradients are for atoms at rest. Vzz is the tensor's principal value of largest size. A coupling is the size of eQVzz/h, for the isotope's tabulated quadrupole moment Q (Stone, IAEA, INDC(NDS)-0833, 2021).", "The gradients are those of the magnetic state, whose order, uneven filling of the orbitals or slight distortion can give a site a gradient or an asymmetry that the structure's symmetry forbids. Where it makes a site's atoms differ, the largest is given. An NQR line leaves out the hyperfine field of that order, which would split it."], "caution": "Some of these results are doubtful; see the notes after them.", "structure": {"cell": {"a": 3.996, "c": 8.478}, "sites": [["Ba", "1a", 0, 0, 0], ["Y", "1b", 0, 0, 0.5], ["Mg", "2h", 0.5, 0.5, 0.2976]], "relaxed_in": "r²SCAN", "starting_structure": "a calculated one from the Alexandria database"}, "values": {"sites": {"Ba": {"Vzz_1e21_V_per_m2": -9.66, "asymmetry": 0.0, "isotope": "137Ba", "quadrupole_coupling_size_MHz": 55.1, "highest_NQR_line_MHz": 27.6}, "Y": {"Vzz_1e21_V_per_m2": 5.3, "asymmetry": 0.0}, "Mg": {"Vzz_1e21_V_per_m2": -0.13, "asymmetry": 0.0, "Vzz_axis": "along c (towards a neighbouring Mg)", "isotope": "25Mg", "quadrupole_coupling_size_MHz": 0.636, "highest_NQR_line_MHz": 0.191}}}, "ground_state": {"method": "r²SCAN", "program": "dft", "energy_above_hull_meV_per_atom": 44, "magnetic_order": "ferromagnetic", "kind_of_order_is_decided_in_this_method": false}, "notes_on_the_results": {"notes": ["At Ba and Y, a coarser mesh of k-points may change the gradient by up to a quarter, or by 0.04 × 10²¹ V/m² where it is small.", "The remaining notes are on the crystal's structure and ground state.", "The magnetic order is undecided, since a rougher run with opposed spins, which are slight within the atomic spheres, ended near or below parallel spins and wasn't followed up. DFT often gives a metal weak moments that the real one lacks, so this one's may not be real."]}, "run_times": {"this_property": ["r²SCAN single point with electric field gradients, 2 runs (4 atoms, spin-polarised): 32 s (2,890 k-points) and 79 s (7,200 k-points) on 16 vCPUs."]}}